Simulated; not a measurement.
{"material": "amorphous Si₆₀Ca₃₀Al₁₀ oxide", "family": "silicate glasses and oxynitrides", "design": {"base": "Si", "second": "Al", "second_percent": 10, "third": "Ca", "third_percent": 30, "fourth": null, "fourth_percent": 0, "nitrogen": 0}, "nominal_atomic_percent": {"Al": 3.77, "Ca": 11.32, "O": 62.26, "Si": 22.64}, "method": "One cell of this glass, which learned potentials quenched from the melt and DFT then relaxed. One cell's values scatter about the glass's. Springs kept the hot anions from pairing. So fast a quench leaves more disorder than a real glass has, and the composition may really crystallise or unmix. VASP then calculated the cells in r²SCAN+rVV10 at one k-point, without spin. A cell counts as relaxed if no force is over 0.15 eV/Å. A learned potential proposes how the ions follow a strain or a field, and directions in which it slides are pinned. That can leave one cell's modulus a fifth too high. The moduli are Voigt's averages, an upper bound. Neighbours are counted within 1.32 times the cation's usual distance to its three nearest anions, and their means are over the cations. The mean bond length averages each kind of bond's median. The formation energy is from the elements' crystals and molecules, whose runs had their own cutoff and k-meshes, with no correction. The electrons' responses are plain r²SCAN's. The spectrum is of independent electrons on a finer mesh, with the empty bands raised by HSE06's shift. Tauc's line is fitted where α is 30,000 to 200,000 per cm, and no gap is given where it ends well below the cells' lowest transitions. The index is at 633 nm, from ε∞ in a finite field, with that spectrum's dispersion.", "check_against_measurements": {"summary": "Against measurements on dense films and bulk glasses of oxides and oxynitrides, this method's mean error, and its root-mean-square error in a change, were: density 1% low and 5% (45 cases); Young's modulus 18% low and 21% (29 cases); index 1% high and 3% (34 cases); dielectric constant κ 3% low and 37% (76 cases); Tauc gap 13% low and 23% (31 cases, and 1 with no value). Over amorphous materials of all sorts, they were 1% high and 2% for 50 bond lengths, and 1% high and 13% for 53 coordination numbers. No formation energy or thermal conductivity was compared.", "properties": {"density": {"bar": "met", "least_change_taken_as_resolved": "12%"}, "Young's modulus": {"bar": "missed, with an error in a change of 21% (23% among films), against a bar of 11% and 64% for predicting no change", "least_change_taken_as_resolved": "26%"}, "refractive index": {"bar": "missed, with an error in a change of 4.1% among films, against a bar of 3.5% and 19% for predicting no change", "least_change_taken_as_resolved": "7%"}, "dielectric constant κ": {"bar": "missed, with an error in a change of 37% (45% among films), against a bar of 15% and 90% for predicting no change", "least_change_taken_as_resolved": "57%"}, "Tauc gap": {"bar": "missed, with an error in a change of 23%, against a bar of 9% and 39% for predicting no change", "least_change_taken_as_resolved": "26%"}, "mean bond length": {"bar": "missed, with an error in a change of 2.7% among films, against a bar of 2% and 22% for predicting no change", "least_change_taken_as_resolved": "4%"}, "mean coordination number": {"bar": "missed, with an error in a change of 13% (15% among films), against a bar of 10% and 69% for predicting no change", "least_change_taken_as_resolved": "17%"}}}, "atoms_in_the_cell": {"Al": 4, "Ca": 12, "O": 64, "Si": 23}, "density_g_per_cm3": 2.764, "youngs_modulus_gpa": 77.931, "mean_coordination": 4.692, "mean_bond_length_angstrom": 1.942, "formation_energy_ev_per_atom": -3.153, "static_dielectric_constant": 7.098, "refractive_index": 1.606, "tauc_gap_ev": 6.733, "bulk_modulus_gpa": 59.768, "shear_modulus_gpa": 30.378, "electronic_dielectric_constant": 2.543, "hse06_gap_between_levels_at_gamma_ev": 5.879, "failures": [], "structure_from_the_learned_potential": {"cubic_cell_side_angstrom": 11.092, "positions_angstrom": {"Al": [[2.117, 9.866, 6.491], [0.285, 4.866, 0.635], [6.38, 2.725, 9.89], [6.082, 0.779, 4.191]], "Ca": [[0.286, 3.902, 4.019], [4.983, 6.37, 9.599], [1.423, 7.488, 8.629], [3.903, 1.389, 6.575], [8.554, 2.592, 2.623], [2.22, 9.869, 10.917], [7.303, 6.271, 1.503], [8.406, 2.111, 6.402], [0.14, 7.993, 5.076], [7.351, 8.218, 4.341], [9.874, 10.172, 7.443], [2.174, 4.996, 6.345]], "O": [[1.026, 3.0, 5.892], [7.078, 6.859, 10.472], [2.034, 0.635, 2.827], [9.243, 9.418, 5.308], [9.381, 5.969, 9.208], [5.241, 4.069, 3.949], [6.145, 10.201, 1.165], [0.883, 0.934, 10.31], [10.434, 1.278, 7.161], [3.678, 8.968, 6.277], [6.284, 4.552, 6.426], [10.902, 2.251, 2.67], [9.564, 1.918, 0.143], [5.142, 10.996, 7.851], [5.065, 8.43, 8.374], [4.193, 0.562, 4.456], [6.685, 1.932, 8.36], [0.711, 8.91, 6.958], [3.145, 2.463, 10.444], [0.967, 6.221, 10.845], [9.672, 4.502, 0.667], [6.066, 2.072, 5.536], [1.847, 6.512, 4.33], [9.667, 10.613, 10.301], [7.773, 3.598, 10.28], [9.085, 9.657, 2.783], [5.841, 1.48, 10.997], [7.146, 6.548, 8.003], [6.2, 10.13, 3.786], [0.524, 5.487, 7.882], [5.175, 3.993, 10.026], [10.156, 3.553, 9.213], [9.215, 4.488, 7.019], [3.121, 7.675, 10.358], [1.848, 0.553, 6.673], [10.786, 0.043, 4.03], [3.877, 9.863, 2.523], [2.502, 7.144, 1.748], [1.551, 2.51, 8.365], [8.973, 3.762, 4.571], [3.358, 5.216, 0.035], [2.092, 9.887, 4.647], [7.992, 6.228, 5.488], [0.388, 8.871, 10.06], [6.921, 10.643, 9.681], [10.572, 5.801, 5.14], [7.807, 11.03, 7.163], [9.513, 8.244, 0.65], [6.95, 4.153, 1.967], [4.397, 3.39, 1.531], [8.913, 8.422, 9.181], [5.928, 7.915, 2.494], [4.468, 10.315, 10.305], [11.063, 11.076, 1.375], [8.785, 7.101, 2.916], [0.184, 7.916, 2.704], [6.222, 1.859, 2.813], [0.755, 5.28, 2.271], [0.946, 3.456, 10.993], [8.204, 0.71, 4.283], [2.74, 9.877, 8.495], [3.541, 6.522, 7.529], [5.671, 7.199, 6.029], [3.919, 3.544, 6.175]], "Si": [[5.687, 3.362, 2.528], [1.578, 2.413, 9.979], [4.317, 9.858, 8.719], [9.212, 5.08, 5.464], [9.264, 10.563, 4.16], [5.88, 10.983, 10.899], [6.73, 0.31, 8.238], [6.754, 6.076, 6.519], [0.416, 0.784, 2.773], [10.544, 0.643, 11.075], [5.349, 3.566, 5.484], [9.298, 3.43, 10.598], [4.402, 7.759, 6.962], [8.115, 6.958, 9.279], [10.199, 4.898, 8.284], [3.061, 10.742, 3.695], [9.931, 8.988, 10.369], [0.846, 1.822, 6.98], [5.487, 9.45, 2.472], [1.37, 6.691, 2.832], [9.699, 8.222, 2.266], [3.99, 3.698, 0.006], [2.467, 6.581, 0.227]]}}, "structure_relaxed_by_dft": {"cubic_cell_side_angstrom": 11.071, "positions_angstrom": {"Al": [[2.113, 9.846, 6.493], [0.285, 4.871, 0.642], [6.371, 2.729, 9.863], [6.066, 0.768, 4.198]], "Ca": [[0.294, 3.891, 3.995], [4.97, 6.349, 9.566], [1.415, 7.472, 8.611], [3.889, 1.398, 6.59], [8.525, 2.578, 2.621], [2.214, 9.863, 10.894], [7.303, 6.247, 1.495], [8.389, 2.11, 6.38], [0.152, 7.989, 5.065], [7.349, 8.186, 4.331], [9.863, 10.149, 7.432], [2.162, 4.997, 6.325]], "O": [[1.021, 2.994, 5.864], [7.05, 6.846, 10.453], [2.033, 0.616, 2.824], [9.228, 9.393, 5.303], [9.369, 5.958, 9.2], [5.218, 4.056, 3.946], [6.144, 10.189, 1.177], [0.849, 0.946, 10.28], [10.402, 1.276, 7.143], [3.688, 8.977, 6.26], [6.292, 4.535, 6.409], [10.883, 2.247, 2.654], [9.521, 1.922, 0.162], [5.134, 10.98, 7.839], [5.065, 8.411, 8.352], [4.175, 0.542, 4.474], [6.69, 1.928, 8.341], [0.708, 8.884, 6.952], [3.128, 2.443, 10.421], [0.96, 6.232, 10.833], [9.654, 4.505, 0.68], [6.047, 2.062, 5.535], [1.874, 6.52, 4.336], [9.621, 10.597, 10.289], [7.749, 3.624, 10.255], [9.066, 9.632, 2.776], [5.834, 1.487, 10.976], [7.139, 6.536, 7.982], [6.193, 10.101, 3.801], [0.535, 5.469, 7.881], [5.148, 3.979, 9.979], [10.134, 3.535, 9.203], [9.205, 4.482, 7.005], [3.12, 7.676, 10.325], [1.839, 0.55, 6.65], [10.762, 0.044, 4.027], [3.873, 9.83, 2.529], [2.527, 7.14, 1.746], [1.542, 2.507, 8.336], [8.957, 3.754, 4.557], [3.349, 5.212, 0.016], [2.065, 9.839, 4.642], [7.992, 6.219, 5.471], [0.384, 8.876, 10.028], [6.912, 10.617, 9.666], [10.576, 5.789, 5.128], [7.795, 10.993, 7.137], [9.497, 8.218, 0.644], [6.933, 4.136, 1.961], [4.373, 3.391, 1.525], [8.888, 8.409, 9.155], [5.937, 7.89, 2.493], [4.456, 10.298, 10.29], [11.041, 11.047, 1.371], [8.789, 7.068, 2.919], [0.203, 7.91, 2.691], [6.191, 1.845, 2.817], [0.775, 5.283, 2.272], [0.944, 3.47, 10.968], [8.183, 0.713, 4.276], [2.73, 9.859, 8.475], [3.528, 6.518, 7.504], [5.664, 7.182, 6.006], [3.914, 3.55, 6.193]], "Si": [[5.664, 3.35, 2.523], [1.562, 2.416, 9.952], [4.31, 9.837, 8.704], [9.21, 5.073, 5.45], [9.239, 10.542, 4.155], [5.872, 10.965, 10.886], [6.724, 0.303, 8.221], [6.751, 6.062, 6.501], [0.418, 0.777, 2.769], [10.502, 0.647, 11.06], [5.337, 3.559, 5.482], [9.27, 3.436, 10.589], [4.398, 7.75, 6.935], [8.095, 6.943, 9.264], [10.184, 4.882, 8.276], [3.049, 10.698, 3.703], [9.903, 8.975, 10.344], [0.835, 1.818, 6.954], [5.485, 9.425, 2.477], [1.397, 6.692, 2.834], [9.692, 8.198, 2.26], [3.972, 3.687, 11.065], [2.469, 6.582, 0.223]]}}, "run_times": ["melt and quench on the learned potential PET-MAD-S 1.6 (with VASP's single points, to correct its pressure), 6 runs (98 to 103 atoms): 6,612 to 8,080 s each on 4 vCPUs (AMD EPYC).", "r²SCAN+rVV10 relaxation in VASP, 6 runs (98 to 103 atoms): 280 to 2,750 s each on 16 vCPUs (AMD EPYC).", "r²SCAN response to a field in VASP, 4 runs (98 to 103 atoms): 1,029 to 2,357 s each on 16 vCPUs (AMD EPYC).", "r²SCAN+rVV10 force constants in VASP, 4 runs (98 to 103 atoms): 466 to 1,284 s each on 16 vCPUs (AMD EPYC, Intel Xeon).", "r²SCAN+rVV10 elastic constants in VASP, 5 runs (98 to 103 atoms): 757 to 1,462 s each on 16 vCPUs (AMD EPYC).", "HSE06 levels in VASP, 4 runs (98 to 103 atoms): 198 to 278 s each on 16 vCPUs (AMD EPYC).", "r²SCAN optical spectrum in VASP, 4 runs (98 to 103 atoms): 398 to 759 s each on 16 vCPUs (AMD EPYC, Intel Xeon).", "r²SCAN response to a field in VASP (again, by damped steps, as the Born charges had missed their sum rule) (103 atoms): 2,583 s on 16 vCPUs (AMD EPYC)."]}